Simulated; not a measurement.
{"formula": "NbCoRu", "space_group": "P6_3/mmc", "property": "magnetic ordering temperature, exchange couplings and magnons", "method": {"name": "r²SCAN linear response, with a classical Monte Carlo", "program": "The DFT code and UppASD 6.0.2"}, "notes": ["The spins are turned slightly, with all the electrons free to relax, and the energy is mapped on E = −Σ J e·e over pairs of unit vectors, so a positive J favours parallel spins.", "The model leaves out anisotropy, which can hold a collinear order against a small gain.", "The Curie–Weiss temperature is much rougher than an ordering temperature, and can have the wrong sign where couplings compete.", "A coupling's neighbours are the number of such pairs that an atom of its first site has, on average.", "The remaining notes are on the crystal's structure and ground state.", "r²SCAN puts the magnetic metals Cr, Fe and Co too low in energy beside many of their compounds, so one that has been made can seem unstable, most of all where that element is among its competing phases.", "r²SCAN can give a metal moments that are too large, or that the real one lacks, and can choose the wrong order."], "caution": "Some of these results are doubtful; see the notes after them.", "structure": {"cell": {"a": 4.227, "c": 5.301}, "sites": [["Nb", "2c", "1/3", "2/3", 0.25], ["Co", "2d", "1/3", "2/3", 0.75], ["Ru", "2a", 0, 0, 0]], "relaxed_in": "r²SCAN", "starting_structure": "a calculated one from the Open Quantum Materials Database"}, "values": {"neel_temperature_K": null, "mean_field_temperature_K": null, "curie_weiss_temperature_K": 94, "model_keeps_the_order": false, "magnon_bandwidth_meV": null, "mean_spins_by_hirshfeld_partitioning_μB": {"Co": 0.66}, "chief_couplings": [{"pair": "Co–Co", "distance_Å": 3.6, "neighbours": 6, "spins": "opposed", "J_meV": -0.99}, {"pair": "Co–Co", "distance_Å": 4.23, "neighbours": 6, "spins": "parallel", "J_meV": 6.02}, {"pair": "Co–Co", "distance_Å": 5.55, "neighbours": 6, "spins": "opposed", "J_meV": -0.27}, {"pair": "Co–Co", "distance_Å": 6.98, "neighbours": 12, "spins": "opposed", "J_meV": -0.4}, {"pair": "Co–Co", "distance_Å": 7.32, "neighbours": 6, "spins": "parallel", "J_meV": -1.08}]}, "ground_state": {"method": "r²SCAN", "program": "dft", "energy_above_hull_meV_per_atom": 36, "magnetic_order": "antiferromagnetic"}, "notes_on_the_results": {"notes": ["In this calculation it is a metal. The moment on Nb (0.12 μB) counts as induced, and not as a spin. Induced moments are by Hirshfeld's partitioning. The spins of Co are given the atoms' own moments, by Hirshfeld's partitioning, since the DFT code's figure for the moment that turns with each is much smaller, or of the other sign. The magnons depend on that choice, and are rough.", "All of one atom's couplings add up to: Co +41.5 meV. In such a sum each counts as positive where it favours this order. The model fades them out between 12 and 24 Å, and each sum is of the faded ones, though the chief couplings are given whole. In the model, parallel spins lie 8.6 meV per spin above this order, with the structure held.", "Cooled in UppASD, the model ends in a spiral or canted state, 0.26 meV per spin below this order. That gain is 1.2% of the cooled state's energy. In that state the Co–Co pairs at 3.60 Å that are opposed in this order have a mean cosine of −0.77, and the Co–Co pairs at 9.98 Å that are parallel in this order have a mean cosine of +0.17.", "In a classical Monte Carlo (UppASD) the cooled state orders at 116 K, against 162 K in mean field. Since that state isn't the collinear order that was calculated, neither of its temperatures is given as a value. Moments this small change their size as they turn, which the model leaves out, so the temperatures may be wrong by a factor of two or more.", "The response is on a k-mesh of 1,440 points, with a smearing of 0.1 eV.", "A metal's distant couplings converge slowly. In our test on 142 metals of up to 16 atoms, by the force theorem, a k-mesh 1.5 times as fine, with the couplings faded out by 36 Å, changed the mean-field temperature by a median 1%. It changed those stiffnesses and magnon speeds that we would give as values by a median 3%, and one in ten by over 14%, and it reversed the order's stability against small turns in 9 of the metals."]}, "run_times": {"this_property": ["r²SCAN single point (6 atoms, 245 k-points, spin-polarised, light settings): 8 s on 4 vCPUs (AMD EPYC).", "r²SCAN single point with exchange couplings (6 atoms, 1,440 k-points, spin-polarised): 7.4 min on 8 vCPUs (Intel Xeon).", "UppASD, classical Heisenberg Monte Carlo temperature scan with the model's ground state (2 spins and 1,406 couplings per cell, supercells of some thousands of spins): 7.2 min on 4 vCPUs (Intel Xeon).", "Together these used 89 vCPU-minutes."]}}